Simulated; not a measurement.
{"formula": "Hg3(BF4)2", "space_group": "R-3m", "property": "relaxed structure and formation energy", "method": {"name": "r²SCAN+rVV10", "program": "our DFT code", "known_error": "On layered crystals in our tests, it missed measured formation enthalpies by 0.08 eV per atom and volumes by 1.9% on average; but in 131 F-rich crystals, r²SCAN+rVV10, mostly without a U, made every volume smaller than the measured one, by 6% on average. Its competing phases and elements may have used any of our builds. Put on one zero, their energies agreed within 0.13 meV per atom in nine of ten, but about one magnetic run in fifty ended in another state."}, "notes": ["A learned potential took the relaxation's first steps, and DFT finished it. No distortion of lower symmetry was looked for, except any that an order of spins or orbitals brings, so the crystal may be unstable against one.", "The values with spin–orbit coupling rest on a further run, with no atom moved. All the others leave it out. In our tests on six compounds, our DFT code and VASP differed by 0.01 eV per atom on average in the coupling's effect on the formation energy.", "The hull is built from a list of measured and predicted phases of these elements, in the same method. Most of those were relaxed by a learned potential and then loosely by DFT, which in a few left the potential's cell as it was.", "A label such as Hg1 counts that element's sites, in the structure's order.", "Our list of phases has no other structure of this formula, so none was compared."], "caution": "Some of these results are doubtful; see the notes after them.", "structure": {"cell": {"a": 5.058, "c": 26.735}, "sites": [["Hg", "3a", 0, 0, 0], ["Hg", "6c", 0, 0, 0.1697], ["B", "6c", 0, 0, 0.3865], ["F", "6c", 0, 0, 0.3338], ["F", "18h", 0.1505, 0.8495, 0.5961]], "relaxed_in": "r²SCAN+rVV10", "before_relaxation": {"source": "a calculated one from the Alexandria database", "space_group": "R-3m", "cell": {"a": 5.238, "c": 28.092}, "sites": [["Hg", "3a", 0, 0, 0], ["Hg", "6c", 0, 0, 0.1667], ["B", "6c", 0, 0, 0.3862], ["F", "6c", 0, 0, 0.3358], ["F", "18h", 0.1473, 0.8527, 0.5967]]}}, "values": {"formation_energy_eV_per_atom": -2.283, "energy_above_hull_meV_per_atom": 77, "cohesive_energy_eV_per_atom": 3.97, "band_gap_eV": 0.0, "states_at_fermi_level_per_eV_per_atom": 0.11, "unenhanced_sommerfeld_coefficient_mJ_per_K2_per_mol_of_atoms": 0.27, "density_g_per_cm3": 6.52, "volume_Å3_per_atom": 15.19, "magnetic_order": "none", "formation_energy_with_spin_orbit_eV_per_atom": -2.268, "band_gap_with_spin_orbit_eV": 0.0, "states_at_fermi_level_with_spin_orbit_per_eV_per_atom": 0.11, "dimensions_of_bonding": 2, "is_polar": false, "nearest_neighbours_Å": {"B–F": 1.4, "Hg–F": 2.48, "Hg–Hg": 2.93}, "neighbours": {"Hg1": "12 F (6 at 2.48 and 6 at 2.92 Å)", "Hg2": "3 Hg at 2.93 Å", "B": "4 F (3 at 1.40 and 1 at 1.41 Å)", "F1": "1 B at 1.41 Å and 3 Hg at 2.92 Å", "F2": "1 B at 1.40 Å and 1 Hg at 2.48 Å (B–F–Hg 111°)"}, "shortest_distances_of_other_pairs_Å": {"Hg–B": 3.25}, "lowest_mixture_of_other_formulas": [{"formula": "HgBF4", "space_group": "P-1", "share_of_atoms": 0.923, "formation_energy_eV_per_atom": -2.556, "structure_is_by_analogy": true}, {"formula": "Hg", "share_of_atoms": 0.077}], "energy_above_that_mixture_meV_per_atom": 77}, "notes_on_the_results": {"notes": ["The states at the Fermi level are averaged over about 0.1 eV. Its bands overlap so little that this average may be what gives it most of them, so they and the Sommerfeld coefficient are only rough.", "Through its 12 F, Hg1 shares edges with 6 Hg and 6 B. Through its 4 F, B shares edges with 3 Hg.", "The strongest bonds, judged by their lengths, form layers, and the shortest contact between those is Hg–F at 3.10 Å.", "The formation energy is relative to solid Hg, α-rhombohedral B and F₂ molecules.", "Weak moments appear on a coarse mesh of k-points, but not on the finest.", "It has no gap, as the valence and conduction bands overlap, by at least 0.05 eV.", "With spin–orbit coupling it has no gap, as the valence and conduction bands overlap by at least 0.03 eV. Without it there is none, as they overlap by at least 0.05 eV. The two overlaps come from different k-points, so a change in them needn't all be the coupling's.", "Its bands, in r²SCAN+rVV10, touch or overlap only slightly, and that functional can close a real gap."]}, "run_times": {"relaxation_and_ground_state": ["The learned potential PET-MAD, first guess at the structure, which DFT may not use (13 atoms): 17 s on 4 vCPUs (AMD EPYC).", "Our DFT code, r²SCAN+rVV10 single point, 5 runs (13 atoms): from 14 s (49 k-points, spin-polarised) to 27 s (108 k-points, spin-polarised, light settings) on 4 vCPUs (Intel Xeon), summing to 93 s.", "Our DFT code, r²SCAN+rVV10 relaxation, 3 runs (13 atoms, spin-polarised): from 21 s (196 k-points, 8 steps) to 35 s (500 k-points, 6 steps) on 16 vCPUs, summing to 82 s.", "Our DFT code, r²SCAN+rVV10 single point with band energies, 4 runs (13 atoms, 256 k-points): from 5 s (bands at 26 k-points) to 18 s (bands at 152 k-points) on 16 vCPUs (Intel Xeon), summing to 45 s.", "Our DFT code, r²SCAN+rVV10 single point with density of states (13 atoms, 108 k-points, 864-point k-mesh for the density of states): 12 s on 16 vCPUs (Intel Xeon).", "Our DFT code, r²SCAN+rVV10+SOC single point with density of states (13 atoms, 108 k-points, 864-point k-mesh for the density of states): 64 s on 16 vCPUs (Intel Xeon).", "Our DFT code, r²SCAN+rVV10+SOC single point with band energies, 2 runs (13 atoms, 108 k-points): 11 s (bands at 12 k-points) and 24 s (with a search for the band edges over many further k-points) on 16 vCPUs (Intel Xeon).", "Together these used 71 vCPU-minutes."]}}